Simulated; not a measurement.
{"formula": "HfAu5", "space_group": "Cmmm", "property": "electric field gradients and quadrupole couplings", "method": {"name": "r²SCAN", "program": "dft", "known_error": "These runs use's own PAW data, which differ from the ground state's."}, "notes": ["The gradients are for atoms at rest. Vzz is the tensor's principal value of largest size. A coupling is the size of eQVzz/h, for the isotope's tabulated quadrupole moment Q (Stone, IAEA, INDC(NDS)-0833, 2021). A site's number counts its element's sites in the structure's order.", "Spin–orbit coupling is left out, which can move the gradients at and beside Hf and Au. In our tests it moved some heavy elements' by next to nothing, and Bi's in Bi₂Se₃ by over half."], "caution": "Some of these results are doubtful; see the notes after them.", "structure": {"cell": {"a": 4.388, "b": 12.045, "c": 4.096}, "sites": [["Hf", "2a", 0, 0, 0], ["Au", "2c", 0.5, 0, 0.5], ["Au", "4i", 0, 0.337, 0], ["Au", "4j", 0, 0.164, 0.5]], "relaxed_in": "r²SCAN", "starting_structure": "a calculated one from the Alexandria database"}, "values": {"sites": {"Hf": {"Vzz_1e21_V_per_m2": -2.97, "asymmetry": 0.08, "isotope": "177Hf", "quadrupole_coupling_size_MHz": 242, "highest_NQR_line_MHz": 51.8}, "Au1": {"Vzz_1e21_V_per_m2": 3.87, "asymmetry": 0.4, "Vzz_axis": "along a", "isotope": "197Au", "quadrupole_coupling_size_MHz": 51.2, "highest_NQR_line_MHz": 26.3}, "Au2": {"Vzz_1e21_V_per_m2": 6.05, "asymmetry": 0.52, "Vzz_axis": "along a", "isotope": "197Au", "quadrupole_coupling_size_MHz": 80.0, "highest_NQR_line_MHz": 41.8}, "Au3": {"Vzz_1e21_V_per_m2": -5.4, "asymmetry": 0.32, "Vzz_axis": "along a", "isotope": "197Au", "quadrupole_coupling_size_MHz": 71.4, "highest_NQR_line_MHz": 36.3}}}, "ground_state": {"method": "r²SCAN", "program": "dft", "energy_above_hull_meV_per_atom": 92, "magnetic_order": "none"}, "notes_on_the_results": {"notes": ["By Löwdin's projections in the DFT code, Au1's d orbitals hold 9.64 electrons, and dxy + dx²−y² − (dxz + dyz)/2 − dz² is +0.01, with z along the axis of Vzz; Au2's d orbitals hold 9.69 electrons, and dxy + dx²−y² − (dxz + dyz)/2 − dz² is +0.02, with z along the axis of Vzz; Au3's d orbitals hold 9.65 electrons, and dxy + dx²−y² − (dxz + dyz)/2 − dz² is −0.06, with z along the axis of Vzz. These counts move charge from anions to cations, so they compare only between sites with like neighbours, and to about 0.03 electron. A positive imbalance makes Vzz more positive, but uneven p orbitals, which aren't counted, often outweigh it.", "The gradient at Au1, Au2 and Au3 is less sure than the known error says. Those of linear gold(I) were 11 to 38% too small, and those of square-planar gold(III) up to 1.9 mm/s off, most of all where the measured one is near zero.", "At Hf, a coarser mesh of k-points may change the gradient by up to a quarter, or by 0.04 × 10²¹ V/m² where it is small.", "The remaining notes are on the crystal's structure and ground state.", "Another structure of this formula, one from Alexandria in space group C2/m, lies 28 meV per atom below the crystal."]}, "run_times": {"this_property": ["r²SCAN single point with electric field gradients (6 atoms, 3,900 k-points): 3.5 min on 4 vCPUs (Intel Xeon).", "r²SCAN single point with electric field gradients on a coarser k-mesh as a check (6 atoms, 1,760 k-points): 2.0 min on 4 vCPUs (Intel Xeon).", "r²SCAN single point (6 atoms, 768 k-points): 47 s on 4 vCPUs (Intel Xeon).", "Together these used 25 vCPU-minutes."]}}